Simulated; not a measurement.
{"formula": "TlV2(P2O7)2", "space_group": "P-1", "property": "magnetic ordering temperature, exchange couplings and magnons", "method": {"name": "r²SCAN+U (U = 1 eV on V) fit to collinear orders' energies, with a classical Monte Carlo", "program": "The DFT code and UppASD 6.0.2", "known_error": "On oxides and fluorides with a U it was mostly too low, and came within a quarter of the measured ordering temperature for 7 of 9 in our first test but only 1 of 11 in a second, where it gave 0.1 to 2 times the measured one, and it was far too high for a ferromagnetic iodide."}, "notes": ["The couplings are from the energies of collinear orders, with the relaxed crystal held. 26 runs were made, in cells of up to 42 atoms. The k-meshes have 36 to 72 points.", "The Curie–Weiss temperature is much rougher than an ordering temperature, and can have the wrong sign where couplings compete.", "A coupling's neighbours are the number of such pairs that an atom of its first site has, on average.", "With a U the couplings and magnons may still be too strong. Classical spins order too low, which can hide that in the temperature.", "An element's sites are numbered as they come in the structure.", "The values leave out spin–orbit coupling.", "The remaining notes are on the crystal's structure and ground state.", "In our tests on oxides, the gap in r²SCAN with a U missed measured ones by 0.5 eV on average, and was about as often too wide as too narrow.", "r²SCAN+U can choose the wrong magnetic order, or give one to a crystal that really has none."], "values": {"curie_temperature_K": 17, "mean_field_temperature_K": 24, "curie_weiss_temperature_K": 20, "model_keeps_the_order": true, "magnon_bandwidth_meV": 16, "spin_wave_stiffness_meV_Å2": 34, "exchange_stiffness_pJ_per_m": 0.15, "mean_spins_with_what_they_induce_μB": {"V1": 2.0, "V2": 1.0}, "chief_couplings": [{"pair": "V1–V1", "distance_Å": 4.8, "neighbours": 2, "J_meV": 0.57}, {"pair": "V1–V1", "distance_Å": 7.24, "neighbours": 2, "J_meV": -0.05}, {"pair": "V2–V2", "distance_Å": 4.8, "neighbours": 2, "J_meV": 0.19}, {"pair": "V2–V2", "distance_Å": 7.59, "neighbours": 2, "J_meV": 0.21}, {"pair": "V1–V2", "distance_Å": 5.35, "neighbours": 2, "J_meV": 0.51}, {"pair": "V1–V2", "distance_Å": 5.6, "neighbours": 2, "J_meV": 1.43}, {"pair": "V1–V2", "distance_Å": 6.23, "neighbours": 2, "J_meV": 0.73}, {"pair": "V1–V2", "distance_Å": 6.26, "neighbours": 2, "J_meV": -0.06}]}, "structure": {"cell": {"a": 4.803, "b": 7.239, "c": 7.904, "alpha": 91.15, "beta": 92.35, "gamma": 104.89}, "sites": [["Tl", "1a", 0, 0, 0], ["V", "1b", 0, 0, 0.5], ["V", "1e", 0.5, 0.5, 0], ["P", "2i", -0.0183, 0.3853, 0.2489], ["P", "2i", 0.384, 0.7588, 0.3064], ["O", "2i", 0.087, 0.7971, 0.6589], ["O", "2i", 0.1493, 0.3674, 0.0887], ["O", "2i", 0.1979, 0.8992, 0.3148], ["O", "2i", 0.1919, 0.5528, 0.3618], ["O", "2i", 0.2873, 0.5509, 0.8029], ["O", "2i", 0.3572, 0.1929, 0.5726], ["O", "2i", 0.458, 0.7318, 0.1205]], "relaxed_in": "r²SCAN+U (U = 1 eV on V)", "starting_structure": "a guess, made by putting other elements into another crystal's structure, and relaxing or resizing it with learned potentials"}, "ground_state": {"method": "r²SCAN+U", "program": "dft", "energy_above_hull_meV_per_atom": 0, "magnetic_order": "ferromagnetic"}, "notes_on_the_results": {"notes": ["They are fitted to E = −Σ J e·e over pairs of unit vectors, so a positive J favours parallel spins. There are 14 couplings, out to 9.1 Å, which take in those of longer bonds. Of the couplings, 6 are too small to tell from none, and taken as none. The fit has no separate term for 2 bonds within that reach, the shortest at 8.02 Å, so their couplings are either missing or taken in by others. The fit misses the energies by 0.02 meV per spin, where those energies span 5.2 meV per spin.", "All of one atom's couplings add up to: V1 +6.26, V2 +6.04 meV.", "In the model this order is stable against every small turn, so no spiral, canting or other order lies lower.", "The magnons are from linear spin-wave theory without anisotropy. Their stiffness is the geometric mean of three principal values that run from 14 to 85 meV Å².", "With the same couplings, quantum spins that all had one S would have mean-field and Curie–Weiss temperatures (S + 1)/S times as large as these classical ones. But the model's moments differ in size, and if the real spins do too, no such factor holds."]}, "run_times": {"this_property": ["r²SCAN+U single point, 26 runs (spin-polarised): from 20 s (21 atoms, 72 k-points) to 85 s (42 atoms, 36 k-points) on 16 vCPUs (Intel Xeon), summing to 22 min.", "UppASD, classical Heisenberg Monte Carlo temperature scan with the model's ground state and spin waves (2 spins and 12 couplings per cell, supercells of some thousands of spins): 19 s on 16 vCPUs (AMD EPYC).", "Together these used 6.0 vCPU-hours."]}}